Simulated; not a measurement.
{"formula": "Li2RhNpO6", "space_group": "P2_1/c", "property": "band gap", "method": {"name": "HSE06, without phonons or spin–orbit coupling", "program": "dft", "known_error": "We have no test on such magnets, and in our tests on four magnetic dioxides of actinides HSE06 missed the measured gap by 0.3 eV on average."}, "notes": ["The least direct gap is taken within one spin.", "HSE06 with spin–orbit coupling isn't set up here for magnets.", "Spin–orbit coupling, which is left out, splits a partly filled f shell, and may change this gap markedly.", "Coordinates of k are in the reciprocal axes of the conventional cell.", "The remaining notes are on the crystal's structure and ground state.", "A partly filled 5f shell has several states in r²SCAN, and a calculation can end in one that is up to 0.1 eV per atom above the lowest, with another gap and another ranking of the magnetic orders.", "The ground state's moments on neptunium are the spins alone, without the orbital moments that spin–orbit coupling brings. The real moments on neptunium, and their order, may be quite different, or they may vanish.", "r²SCAN puts the filled 5f levels of neptunium too high and the empty ones too low, which can close a gap, and then makes its magnetic order unreliable.", "Without a U, r²SCAN can turn an insulating oxide or halide with moments into a metal.", "The magnetic orders were compared without spin–orbit coupling, which is strong on Rh, and can change which is lowest.", "r²SCAN can give a metal moments that are too large, or that the real one lacks, and can choose the wrong order."], "caution": "Some of these results are doubtful; see the notes after them.", "values": {"band_gap_eV": 1.19, "gap_type": "indirect", "valence_top_at": "Γ", "conduction_bottom_at": "zone-boundary point k = (0.5, 0, −1)", "least_direct_gap_eV": 1.22, "least_direct_gap_at": "Γ", "band_gap_with_spin_orbit_eV": null}, "structure": {"cell": {"a": 5.212, "b": 5.427, "c": 9.23, "beta": 124.39}, "sites": [["Li", "4e", 0.2509, 0.0228, 0.7534], ["Rh", "2a", 0, 0, 0], ["Np", "2d", 0.5, 0, 0.5], ["O", "4e", 0.1184, 0.0536, 0.2422], ["O", "4e", 0.2392, 0.6855, 0.0652], ["O", "4e", 0.3784, 0.1748, 0.062]], "relaxed_in": "r²SCAN", "starting_structure": "a calculated one from the Alexandria database"}, "ground_state": {"method": "r²SCAN", "program": "dft", "energy_above_hull_meV_per_atom": 107, "band_gap_eV": 0.0, "band_gap_with_spin_orbit_eV": 0.0, "magnetic_order": "ferrimagnetic"}, "notes_on_the_results": {"notes": ["Both edges belong to the spin of the negative moments.", "The moments change markedly in HSE06: one on Np is 0.00 μB, against 1.06 μB in r²SCAN.", "HSE06 can hold up moments and open a false gap in a compound of a 4d or 5d metal that is really a metal, as many ruthenates and molybdates are.", "The structure was relaxed as a metal's, since r²SCAN leaves it no gap."]}, "run_times": {"this_property": ["HSE06 single point with band energies (20 atoms, 80 k-points, bands at 8 k-points, spin-polarised): 14 min on 16 vCPUs (Intel Xeon).", "PBEsol+U single point (20 atoms, 12 k-points, spin-polarised): 28 s on 4 vCPUs (Intel Xeon).", "HSE06 single point (20 atoms, 80 k-points, spin-polarised): 11 min on 16 vCPUs (Intel Xeon).", "Together these used 6.5 vCPU-hours."]}}